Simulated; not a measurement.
{"formula": "AgAlP2S6", "space_group": "Fdd2", "property": "point defect", "of": {"defect": "S vacancy", "site": ["S", "16b", 0.0297, 0.265, 0.6643]}, "method": {"name": "r²SCAN supercell at one k-point, searched from several starting structures in PBEsol, corrected for its size, and set against HSE06's band edges", "program": "VASP 6.6.1, with our DFT code for the band edges and the permittivity, and pydefect 0.10.1 for the correction", "known_error": "Seven anion vacancies' levels were 0.6 eV from measured ones on average; formation energies were 0.5 eV off for Schottky and Frenkel pairs, nearly all in halides, and a like calculation of neutral oxygen vacancies was 0.8 eV off."}, "notes": ["The remaining notes are on the crystal's structure and ground state.", "r²SCAN puts Cu's and Ag's filled d levels too high, so such a compound's gap is typically 0.6 to 1.1 eV too narrow, and can close."], "caution": "Some of these results are doubtful; see the notes after them.", "values": {"host_band_gap_eV": 3.16, "stable_charges": [0], "further_charges_may_be_stable": true, "transition_levels": [], "formation_energy_with_fermi_level_at_valence_band_top_eV": {"0": 0.63}, "formation_energy_with_fermi_level_in_mid_gap_eV": 0.63, "growth_for_these_energies": {"favours_the_defect": "most", "chemical_potentials_from_elements_at_0_K_eV": {"S": -0.41}, "in_equilibrium_with": ["solid AlPS₄ from the Materials Project", "solid AgP₁₀ (structure by analogy)", "solid AgAlS₂ from the Materials Project"]}, "opposite_growth": {"chemical_potentials_from_elements_at_0_K_eV": {"S": -0.1}, "in_equilibrium_with": ["solid AlPS₄ from the Materials Project", "solid P₄S₁₀ from the Materials Project", "solid Ag₄P₂S₇ from the Materials Project"], "adds_to_formation_energy_eV": 0.31}}, "structure": {"cell": {"a": 7.941, "b": 10.835, "c": 20.786}, "sites": [["Ag", "8a", 0, 0, 0], ["Al", "8a", 0, 0, 0.3304], ["P", "16b", 0.1132, 0.4408, 0.671], ["S", "16b", 0.0054, 0.2762, 0.8421], ["S", "16b", 0.0205, 0.2442, 0.5043], ["S", "16b", 0.0297, 0.265, 0.6643]], "relaxed_in": "r²SCAN", "starting_structure": "a guess, made by putting other elements into another crystal's structure, and relaxing or resizing it with learned potentials"}, "ground_state": {"method": "r²SCAN", "program": "our DFT code", "energy_above_hull_meV_per_atom": 0, "magnetic_order": "none"}, "notes_on_the_results": {"notes": ["Charges from +2 to −2 were calculated, in a supercell of 60 atoms whose images lie 10.8 Å apart. There, at one mean-value k-point, away from Γ, VASP relaxed 17 defect structures with PBEsol, and then, with r²SCAN, the best at each charge that the defect held. A relaxation stops, often at its first step in the second functional, once it is predicted to gain under 4 meV more in the first or 8 meV in the second, and that gain is counted. One that runs out of steps may have up to 50 meV left. The size correction (after Kumagai and Oba) uses a static permittivity of 7.4 to 12.9 by axis. Of three sites it is on the one that is lowest at a charge of 0, by 0.14 and 0.42 eV in PBEsol. Its other charges were started only there, and on another site its levels may differ.", "Aligned by the mean electrostatic potential, HSE06's valence-band top lies 0.50 eV below r²SCAN's, and its conduction-band bottom 0.20 eV above r²SCAN's, whose gap is 2.46 eV with the supercell's settings. Unless it is said below, a deep level stays put while those edges move, so its depth changes by that edge's shift.", "At a charge of 0, its nearest P (at first 2.02 Å away) moves about 0.35 Å inwards. At a charge of −2, one S atom nearby moves 1.4 Å, to lie between two empty sites, and then has 1 Al at 2.14 Å and 1 Ag at 2.55 Å.", "The following capture's numbers are only for information, and aren't settled, since the energy of one of its two charges isn't. At a charge of −2 the defect can capture a hole from the valence-band top, which frees 2.46 eV. The atoms then move, by 10.0 amu^½ Å in mass-weighted distance, and give 0.77 eV to phonons, so the emission peaks at 1.69 eV. Of that relaxation, 0.14 eV is the correction for the cell's size, mostly for the ions' polarisation beyond it. The motion and its forces are only those within the cell. By the forces that set off that motion, the phonons' mean energy is 22 meV, and so the Huang–Rhys factor is 35. That makes the band 0.31 eV wide at half its height in the cold, and 0.48 eV at 300 K. The two states' parabolas cross 0.93 eV up, which is the classical barrier to capture without light. Any error in HSE06's gap passes into these energies. This capture is at the level (−1/−2), 2.46 eV above the valence-band top and 0.70 eV below the conduction-band bottom. That isn't among the levels above, since the state at a charge of −1 misses being stable by 0.37 eV where it comes nearest. In that state, with one unpaired electron and 76% of the atoms' spin on one P and two S, its nearest P (at first 2.02 Å away) moves about 0.2 Å inwards.", "At a charge of −2, but for the move of the conduction-band bottom to HSE06's, electrons are bound hardly more deeply than in the perfect crystal, if at all, and may lie on the host. So that charge isn't counted. A separate search, for the crystal's doping limits, found this defect lower, with a formation energy at the valence-band top of 0.31 eV at a charge of +2, though perhaps on another site. So a stable charge or a level may be missing or wrong here. Whether a charge more negative than 0 is stable isn't known, since that turns on an energy that this method can't give.", "These numbers aren't settled, and are only for information. With the Fermi level at the valence-band top, the formation energy came out at 3.83 eV at a charge of −1 and 6.30 eV at −2. Counted from the valence-band top, the runs put the level (0/−2) at 2.84 eV.", "Only the nearest neighbours are listed, so longer bonds may be left out. HSE06 often makes so wide a gap too narrow, by a few tenths of an eV or, in the widest, by over 2 eV, so levels may lie further from one edge or both than is given, and one just inside the true gap may be missed. The edges' error also passes into the formation energies of charged states, and of those with a shallow or localised carrier.", "The remaining notes are on the crystal's structure and ground state.", "Only estimates put some other structures of this formula higher, so one may still be lower. They rest on stored DFT results in our DFT code's r²SCAN+rVV10, shifted by a fit to the scale of our DFT code's r²SCAN. Only the shift depends on structures that a learned potential relaxed."]}, "run_times": {"this_property": ["Our DFT code, r²SCAN single point (20 atoms, 32 k-points): 20 s on 4 vCPUs (Intel Xeon).", "Our DFT code, HSE06 single point with band energies (20 atoms, 32 k-points, bands at 1 k-point): 3.0 min on 16 vCPUs (Intel Xeon).", "Our DFT code, r²SCAN single point with band energies (20 atoms, 63 k-points, bands at 4 k-points): 21 s on 4 vCPUs (Intel Xeon).", "Our DFT code, r²SCAN DFPT Γ-point phonons, permittivity and Born charges with their ground state (20 atoms, 32 k-points, further k-points of its own for the field's response): 69 s on 16 vCPUs (Intel Xeon).", "pydefect, finite-size charge corrections, 15 runs: 2 to 3 s each on 4 vCPUs, summing to 34 s.", "Its runs, timed or not, include those on the perfect crystal, and any on an element, but not those behind its hull of competing phases."]}}